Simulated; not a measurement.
{"what": "the F 1s, Si 2p and O 1s XPS lines at a defect", "defect": "a vacancy of O", "passivant": "2 F", "place": "0.2 Å into the monoclinic HfO₂ from interface 1, monoclinic HfO₂(001) under amorphous SiO₂", "stack": "monoclinic HfO₂(001) on amorphous SiO₂", "model": "The clean cell has 267 atoms and is 11.5 × 11.6 Å in the plane. It repeats 13 Å of monoclinic HfO₂ and 14 Å of amorphous SiO₂, with no vacuum. The periodic stack has 13 Å of monoclinic HfO₂(001), at its own lattice, and 14 Å of amorphous SiO₂, with two abrupt interfaces and no hydrogen. The glass was melted and quenched between the crystal's faces, with springs to keep the crystal whole, on the learned potential NEP89, and then annealed on the learned potential PET-MAD, while a restraint kept the layers from polarising along the normal. This one was chosen from 8 that r²SCAN relaxed, by their energies, gaps, built-in fields and odd coordinations. r²SCAN aged it by keeping whichever of 377 local disturbances lowered it, and relaxed its atoms and its period. It is one model of many possible local structures.", "method": "XPS binding energies by ΔSCF in VASP 6.6.1, with plane waves to 420 eV and PAW potentials, in the screened hybrid HSE06, the meta-GGA r²SCAN and the GGA PBEsol, each self-consistent. A binding energy is the total energy with one core electron taken from one atom, less the ground state's, with the atoms held. The valence electrons relax about the hole. The hole is spherical and has no spin, and the other core electrons are frozen, so there are no multiplets, spin–orbit splittings, satellites or widths. The structures were relaxed beforehand in our DFT code's HSE06. The runs have the one k-point (¼, ¼, ¼). The electron leaves the cell, and the hole's periodic images are removed by this study's own solution of Komsa and Pasquarello's model, with the layers' calculated optical permittivities. That leaves a lone hole at its nearest interface, with the thick layer on each side going on for ever, and with any layer of under 8.5 Å between them as it is. No layer has free carriers. The defect has the lowest form that a search found near its site, from starts that were built by rule or proposed by learned potentials. It's named as it was built, and its bonds show what it became. Only a few of the added and near atoms have a hole. Most near ones were picked for a bond to an added atom or for the largest change of their potential in our DFT code, so they aren't typical. Each charge has the spin that a search for lower electronic states found in our DFT code, and keeps it with the hole. Of the charges that stayed at the defect, those given are up to three that HSE06 has lowest as the Fermi level crosses the gap of monoclinic HfO₂, with the one at its top, and the neutral one of a bare O vacancy. None under −4 was tried, and those over +4 only for some impurities and added protons. The defect's own images are removed by that model too, with static permittivities, and its cell is lined up with the clean stack at the far atoms. The PAW files are F, Hf_sv_GW, O and Si_GW. VASP's warning from BRMIX comes once, as a charged cell's run starts from neutral atoms' densities, and is harmless there. Where mixing didn't settle, a run went on by direct minimisation, and any error from FEXCP is that first try's.", "known_errors": "Against measurements, this study's HSE06 values (r²SCAN's at metals) were off on average by 0.32 eV (28.4%) in 55 shifts of atoms at interfaces or defects (with the right sign in 50 of the 51 of 0.3 eV or more), 0.33 eV (12.1%) in 16 shifts between layers (with the right sign in 16 of the 16 of 0.3 eV or more) and 0.42 eV (42% of a typical shift of 1 eV) in 38 lines counted from another element's or from a metal's Fermi level. Our marks are 25% with nine right signs in ten for each of the first two groups, and 0.5 eV for the third. By those, the first misses. Without GeO₂'s values, whose miss led us to change Ge's PAW file, the first group was 0.29 eV (26.6%) off, and the first misses. 49 more measured values have no calculated one. A measured peak's assignment to a bonding is itself often inferred, and some were measured on another shell, as Ga's and Ge's 3d. Of the shifts in the first two groups, Si's 36 were 0.20 eV (10.8%) off; O's 12 were 0.50 eV (32.1%) off. As a test of the frozen core, HSE06's shifts between gas molecules were set against all-electron ΔSCF in PySCF: F 1s was, on average over 9 shifts, 0.05 eV (3%) off, mostly too large; Si 2p was, on average over 5 shifts, 0.26 eV (12%) too large; O 1s was, on average over 15 shifts, 0.02 eV (1%) off. In r²SCAN, a cell of twice the area moved six shifts in three clean stacks by up to 0.04 eV (4% of a shift of 1 eV), and a 4 × 4 mesh of k-points by up to 0.01. A shift between two layers includes this model's interface dipole. Its error can only be judged from the band offsets, which have the functional's own error too. In our DFT code's HSE06 its barrier for holes from monoclinic HfO₂ into amorphous SiO₂, as a mean over its interfaces, is 0.44 eV (43%) under the median of 2 laboratories' measurements. Over this study's defects the size checks average 0.02, 0.03 and 0.07 eV at charges 0, ±1 and ±2 (about 9, 3 and 6% of the initial-state changes), though far-reaching forms have none. At ±3 and ±4, where few have one, the correction for the defect's images averages 0.4 eV (25%). No higher charge has one, so those are the least sure. ", "notes": ["With the defect in charge 0, Si152 lies 1.4 Å from its own site in the clean stack; O237 lies 1.3 Å from its own site in the clean stack.", "With the defect in charge −2, Si152 lies 2.1 Å from its own site in the clean stack."], "conventions": "A shift is positive where the binding energy is higher, and counts from a layer's mean line in the clean stack: Si 2p from that of the amorphous SiO₂ and O 1s from that of the monoclinic HfO₂. A mean line is that of the layer's regular inner atoms, with their mean initial state and the mean screening of up to three of them. A shift's initial-state part is that of the core's Kohn–Sham level in the ground state, and its final-state part is the rest, which comes from how the hole is screened. Each binding energy is calculated as a difference from the same line in a gas, and put on an absolute scale by the measured F 1s at 694.23 eV in HF (as given in Huang, J. Chem. Theory Comput., 20, 7990, 2024), Si 2p at 107.3 eV in SiH₄ (as given in Ozaki, arXiv:1607.05544, 2016) and O 1s at 539.9 eV in H₂O (as given in Huang, J. Chem. Theory Comput., 20, 7990, 2024). A shift uses no measured value. The valence edge of monoclinic HfO₂ is its bulk's, at the layer's middle in the clean stack, in each functional's own bands, and a crystal's includes spin–orbit coupling. Its distance from this cell's last filled level is our DFT code's, with r²SCAN's for PBEsol. A measurement from the Fermi level is higher by that level's height over the edge. An IAO charge is an atom's charge in our DFT code's intrinsic atomic orbitals, in HSE06, without the hole. Atoms keep their numbers in the clean stack. A depth counts from the plane that divides two layers, which an interface's own atoms can lie on either side of. Interface 1 is monoclinic HfO₂(001) under amorphous SiO₂. Interface 2 is monoclinic HfO₂(001) over amorphous SiO₂. Added atoms follow the last. A change is an atom's binding energy with the defect, less its own in the clean stack. Places in Å count from the defect's centre, with z across the layers.", "mean_lines_of_the_clean_stack": [{"line": "O 1s", "layer": "monoclinic HfO₂", "inner_atoms": 50, "of_which_a_hole_counts_in_the_mean": 3, "shift_eV": "the zero", "O 1s binding energy from the valence edge of monoclinic HfO₂, eV": {"HSE06": 527.41, "r²SCAN": 528.12, "PBEsol": 528.53}, "standard_deviation_of_their_initial_state_shifts_in_PBEsol_eV": 0.21, "slope_of_the_layer's_initial_state_shifts_along_z_in_PBEsol_eV_per_nm": 0.04, "part of the line that is screening by the other layers, in the continuum model, eV": 0.05}, {"line": "Si 2p", "layer": "amorphous SiO₂", "inner_atoms": 20, "of_which_a_hole_counts_in_the_mean": 3, "shift_eV": "the zero", "Si 2p binding energy from the valence edge of monoclinic HfO₂, eV": {"HSE06": 100.25, "r²SCAN": 100.96, "PBEsol": 101.05}, "standard_deviation_of_their_initial_state_shifts_in_PBEsol_eV": 0.18, "slope_of_the_layer's_initial_state_shifts_along_z_in_PBEsol_eV_per_nm": 0.07, "part of the line that is screening by the other layers, in the continuum model, eV": -0.1}, {"line": "O 1s", "layer": "amorphous SiO₂", "inner_atoms": 38, "of_which_a_hole_counts_in_the_mean": 3, "shift_eV": {"HSE06": 1.82, "r²SCAN": 1.88, "PBEsol": 1.8}, "O 1s binding energy from the valence edge of monoclinic HfO₂, eV": {"HSE06": 529.23, "r²SCAN": 530.0, "PBEsol": 530.33}, "standard_deviation_of_their_initial_state_shifts_in_PBEsol_eV": 0.17, "slope_of_the_layer's_initial_state_shifts_along_z_in_PBEsol_eV_per_nm": 0.07, "part of the line that is screening by the other layers, in the continuum model, eV": -0.1}], "the_same_atoms_in_the_clean_stack": [{"atom": "Si152", "place": "0.6 Å into the amorphous SiO₂ from interface 1", "bonds_angstrom": {"O145": 1.622, "O237": 1.624, "O227": 1.627, "O233": 1.656}, "iao_charge": 1.76, "Si 2p shift, eV": {"HSE06": -0.45, "r²SCAN": -0.5, "PBEsol": -0.5}, "parts_of_PBEsol's_shift_eV": {"initial_state": 0.04, "final_state": -0.54}}, {"atom": "O237", "place": "2.2 Å into the amorphous SiO₂ from interface 1", "bonds_angstrom": {"Si152": 1.624, "Si151": 1.651}, "bond_angles_degrees": [128], "iao_charge": -0.89, "O 1s shift, eV": {"HSE06": 2.07, "r²SCAN": 2.1, "PBEsol": 1.99}, "parts_of_PBEsol's_shift_eV": {"initial_state": 0.61, "final_state": 1.38}}], "with_the_defect": [{"charge": "0", "net_spin_moment_mu_B": 0, "Fermi levels at which our DFT code's HSE06 has it lowest of the charges that stayed at the defect, in eV over the valence edge of monoclinic HfO₂ where that layer comes nearest, in a gap of 5.68 eV": [0.0, 5.3], "place": "0.1 Å into the amorphous SiO₂ from interface 1", "new_bonds_angstrom": {"Hf41–F269": 2.08, "Hf46–F269": 2.1, "Si152–O265": 1.67, "Si152–F268": 1.57, "Si189–O233": 1.81}, "broken_bonds_angstrom": {"Hf47–O265": 3.44, "Si152–O233": 3.41}, "atoms_with_a_hole": [{"atom": "F268", "which": "added", "place": "1.5 Å into the amorphous SiO₂ from interface 1", "bonds_angstrom": {"Si152": 1.571}, "iao_charge": -0.53, "F 1s binding energy from the valence edge of monoclinic HfO₂, eV": {"HSE06": 683.26, "r²SCAN": 684.05, "PBEsol": 684.26}}, {"atom": "F269", "which": "added", "place": "0.9 Å into the monoclinic HfO₂ from interface 1", "bonds_angstrom": {"Hf41": 2.078, "Hf46": 2.099}, "bond_angles_degrees": [153], "iao_charge": -0.48, "F 1s binding energy from the valence edge of monoclinic HfO₂, eV": {"HSE06": 682.35, "r²SCAN": 683.14, "PBEsol": 683.36}}, {"atom": "Si152", "which": "bonded to the added F", "place": "1.4 Å into the amorphous SiO₂ from interface 1", "bonds_angstrom": {"F268": 1.571, "O237": 1.607, "O145": 1.618, "O265": 1.667}, "iao_charge": 1.88, "Si 2p shift, eV": {"HSE06": 0.37, "r²SCAN": 0.31, "PBEsol": 0.25}, "parts_of_PBEsol's_shift_eV": {"initial_state": 0.51, "final_state": -0.26}, "change_eV": {"HSE06": 0.82, "r²SCAN": 0.81, "PBEsol": 0.75}, "parts_of_PBEsol's_change_eV": {"initial_state": 0.48, "final_state": 0.27}}, {"atom": "O237", "which": "3.4 Å from the defect's centre", "place": "2.7 Å into the amorphous SiO₂ from interface 1", "bonds_angstrom": {"Si152": 1.607, "Si151": 1.666}, "bond_angles_degrees": [131], "iao_charge": -0.91, "O 1s shift, eV": {"HSE06": 2.05, "r²SCAN": 2.08, "PBEsol": 1.95}, "parts_of_PBEsol's_shift_eV": {"initial_state": 0.45, "final_state": 1.5}, "change_eV": {"HSE06": -0.03, "r²SCAN": -0.03, "PBEsol": -0.03}, "parts_of_PBEsol's_change_eV": {"initial_state": -0.15, "final_state": 0.12}}], "near_atoms_angstrom": {"F269": [0.11, -0.02, -1.05], "F268": [-0.03, 0.05, 1.41], "Si152": [-1.07, 1.21, 1.22], "O145": [-1.95, 1.23, -0.14], "Hf46": [0.99, -1.9, -1.36], "Hf41": [-0.45, 1.88, -1.68], "O265": [-0.18, 2.5, 0.64], "O149": [2.43, -1.14, -0.05], "O122": [-0.85, -2.35, -1.98], "O233": [-2.95, -1.17, -0.33], "O211": [1.19, -2.34, 1.99], "O130": [1.55, 2.25, -1.91], "O237": [-1.86, 1.18, 2.62], "O118": [2.23, -0.71, -2.65], "Si161": [2.62, -2.02, 1.28], "O94": [-0.07, 0.93, -3.44], "Hf48": [-3.56, 0.47, -1.31], "O116": [-2.34, 1.61, -2.62], "O232": [-3.15, -1.04, 2.11], "Si151": [-2.93, 0.07, 3.24], "Hf40": [1.96, 1.23, -3.82]}, "PBEsol's initial-state changes of the near atoms' lines, with no hole, eV": {"Si152 2p": 0.48, "O145 1s": 0.32, "Hf46 4f": 0.02, "Hf41 4f": 0.35, "O265 1s": 1.37, "O149 1s": -0.02, "O122 1s": 0.01, "O233 1s": -0.78, "O211 1s": -0.18, "O130 1s": 0.14, "O237 1s": -0.15, "O118 1s": -0.09, "Si161 2p": -0.13, "O94 1s": 0.15, "Hf48 4f": -0.35, "O116 1s": -0.05, "O232 1s": -0.43, "Si151 2p": -0.29, "Hf40 4f": 0.04}}, {"charge": "−2", "net_spin_moment_mu_B": 0, "Fermi levels at which our DFT code's HSE06 has it lowest of the charges that stayed at the defect, in eV over the valence edge of monoclinic HfO₂ where that layer comes nearest, in a gap of 5.68 eV": [5.31, 5.68], "place": "0.2 Å into the amorphous SiO₂ from interface 1", "new_bonds_angstrom": {"Hf41–F269": 2.08, "Hf46–F269": 2.06, "Si152–F268": 1.67, "Si189–O233": 1.82}, "broken_bonds_angstrom": {"Si152–O233": 3.83}, "atoms_with_a_hole": [{"atom": "F268", "which": "added", "place": "1.5 Å into the amorphous SiO₂ from interface 1", "bonds_angstrom": {"Si152": 1.668}, "iao_charge": -0.57, "F 1s binding energy from the valence edge of monoclinic HfO₂, eV": {"HSE06": 680.11, "r²SCAN": 681.03, "PBEsol": 681.36}}, {"atom": "F269", "which": "added", "place": "0.8 Å into the monoclinic HfO₂ from interface 1", "bonds_angstrom": {"Hf46": 2.056, "Hf41": 2.075}, "bond_angles_degrees": [149], "iao_charge": -0.46, "F 1s binding energy from the valence edge of monoclinic HfO₂, eV": {"HSE06": 681.64, "r²SCAN": 682.45, "PBEsol": 682.71}}, {"atom": "Si152", "which": "bonded to the added F", "place": "1.8 Å into the amorphous SiO₂ from interface 1", "bonds_angstrom": {"F268": 1.668, "O237": 1.695, "O145": 1.861}, "bond_angles_degrees": [91, 92, 108], "iao_charge": 0.85, "Si 2p shift, eV": {"HSE06": -3.56, "r²SCAN": -3.57, "PBEsol": -3.3}, "parts_of_PBEsol's_shift_eV": {"initial_state": -2.61, "final_state": -0.69}, "change_eV": {"HSE06": -3.11, "r²SCAN": -3.07, "PBEsol": -2.79}, "parts_of_PBEsol's_change_eV": {"initial_state": -2.64, "final_state": -0.15}}, {"atom": "O237", "which": "3.1 Å from the defect's centre", "place": "2.8 Å into the amorphous SiO₂ from interface 1", "bonds_angstrom": {"Si151": 1.584, "Si152": 1.695}, "bond_angles_degrees": [133], "iao_charge": -0.92, "O 1s shift, eV": {"HSE06": -0.73, "r²SCAN": -0.6, "PBEsol": -0.59}, "parts_of_PBEsol's_shift_eV": {"initial_state": -1.75, "final_state": 1.16}, "change_eV": {"HSE06": -2.81, "r²SCAN": -2.71, "PBEsol": -2.57}, "parts_of_PBEsol's_change_eV": {"initial_state": -2.36, "final_state": -0.21}}], "near_atoms_angstrom": {"F269": [0.06, -0.44, -0.97], "F268": [0.07, 0.93, 1.37], "O145": [-1.97, 0.84, -0.12], "Hf41": [-0.54, 1.46, -1.56], "Si152": [-1.53, 1.29, 1.63], "O149": [2.38, -1.5, -0.08], "Hf46": [0.95, -2.23, -1.43], "O265": [-0.41, 2.93, -0.19], "O130": [1.53, 1.75, -1.98], "O237": [-1.75, -0.09, 2.59], "O211": [0.98, -2.69, 1.89], "O266": [2.17, 2.64, 0.41], "O233": [-3.03, -1.66, -0.28], "O94": [-0.1, 0.44, -3.45], "O122": [-0.89, -2.78, -2.04], "Si166": [0.86, 3.49, 0.7], "O118": [2.23, -1.13, -2.71], "Hf48": [-3.5, 0.06, -1.22], "O116": [-2.37, 1.2, -2.64], "O260": [0.78, 3.48, 2.31], "Hf40": [1.89, 0.79, -3.83]}, "PBEsol's initial-state changes of the near atoms' lines, with no hole, eV": {"O145 1s": -1.04, "Hf41 4f": -0.7, "Si152 2p": -2.64, "O149 1s": -0.6, "Hf46 4f": -0.6, "O265 1s": -0.42, "O130 1s": -0.62, "O237 1s": -2.36, "O211 1s": -0.71, "O266 1s": -0.58, "O233 1s": -1.37, "O94 1s": -0.65, "O122 1s": -0.49, "Si166 2p": -0.41, "O118 1s": -0.5, "Hf48 4f": -0.95, "O116 1s": -0.69, "O260 1s": -0.55, "Hf40 4f": -0.5}}], "agreement_of_the_functionals_on_the_changes": {"margin": 0.1, "all methods": {"on_each_atom's_sign": {"agree": 3, "disagree": 0, "too_close_to_tell": 1}, "on_each_pair's_order": {"agree": 6, "disagree": 0}}, "r²SCAN against HSE06": {"on_each_atom's_sign": {"agree": 3, "disagree": 0, "too_close_to_tell": 1}, "on_each_pair's_order": {"agree": 6, "disagree": 0}, "mean_difference": 0.0325, "mean_absolute_difference_as_percent_of_the_mean_size": 2.2, "mean_absolute_difference_in_changes_between_atoms_as_percent_of_their_mean_size": 2.5}, "PBEsol against HSE06": {"on_each_atom's_sign": {"agree": 3, "disagree": 0, "too_close_to_tell": 1}, "on_each_pair's_order": {"agree": 6, "disagree": 0}, "mean_difference": 0.123, "mean_absolute_difference_as_percent_of_the_mean_size": 9.3, "mean_absolute_difference_in_changes_between_atoms_as_percent_of_their_mean_size": 9.7}}, "median minutes for one hole on 32 CPUs, with each functional starting from the last one's orbitals": {"PBEsol": 7.4, "r²SCAN": 8.3, "HSE06": 42.0}, "run_times": ["single points of the ground state in VASP, in PBEsol, then r²SCAN, then HSE06, 3 runs (267 to 268 atoms): 5,510 to 6,775 s each on 32 vCPUs (AMD EPYC).", "single points with a core hole in VASP, in PBEsol, then r²SCAN, then HSE06, 19 runs (267 to 268 atoms): 2,412 to 5,322 s each on 32 vCPUs (AMD EPYC, Intel Xeon)."]}